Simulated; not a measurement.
{"formula": "CsK2CeI8", "space_group": "P2/m", "property": "relaxed structure and formation energy", "method": {"name": "r²SCAN+rVV10", "program": "dft", "known_error": "On compounds with a large volume per atom in our tests, it missed measured formation enthalpies by 0.06 eV per atom and volumes by 1.7% on average. Its competing phases and elements may have used any of our builds. Put on one zero, their energies agreed within 0.13 meV per atom in nine of ten, but about one magnetic run in fifty ended in another state."}, "notes": ["A learned potential took the relaxation's first steps, and DFT finished it. No distortion of lower symmetry was looked for, except any that an order of spins or orbitals brings, so the crystal may be unstable against one.", "The values with spin–orbit coupling rest on a further run, with no atom moved and the spins started along c. All the others leave it out.", "The hull is built from a list of measured and predicted phases of these elements, in the same method. Most of those were relaxed by a learned potential and then loosely by DFT, which in a few left the potential's cell as it was.", "The states at the Fermi level are averaged over about 0.1 eV.", "A label such as I1 counts that element's sites, in the structure's order.", "The formation energy is relative to bcc Cs, bcc K, fcc Ce and solid I₂.", "Our list of phases has no other structure of this formula, so none was compared.", "r²SCAN leaves the 4f electron of trivalent Ce at the Fermi level, which can make an insulator a metal. A partly filled 4f shell has several states in r²SCAN, and a calculation can end in one that is up to 0.1 eV per atom above the lowest.", "Without a U, r²SCAN+rVV10 can turn an insulating oxide or halide with moments into a metal.", "r²SCAN+rVV10 can give a metal moments that are too large, or that the real one lacks, and can choose the wrong order.", "The moment on Ce is the spin alone, without the orbital moment, which opposes the spin and is usually larger."], "caution": "Some of these results are doubtful; see the notes after them.", "structure": {"cell": {"a": 6.447, "b": 8.164, "c": 10.2, "beta": 108.08}, "sites": [["Cs", "1a", 0, 0, 0], ["K", "2n", 0.346, 0.5, 0.6751], ["Ce", "1g", 0.5, 0, 0.5], ["I", "2m", 0.3886, 0, 0.7697], ["I", "2n", 0.248, 0.5, 0.999], ["I", "4o", 0.1755, 0.2631, 0.3623]], "relaxed_in": "r²SCAN+rVV10", "before_relaxation": {"source": "a calculated one from the Alexandria database", "space_group": "P-1", "cell": {"a": 6.726, "b": 8.41, "c": 10.548, "alpha": 88.88, "beta": 72.34, "gamma": 85.93}, "sites": [["Cs", "1a", 0, 0, 0], ["K", "2i", 0.3706, 0.5329, 0.3126], ["Ce", "1f", 0.5, 0, 0.5], ["I", "2i", 0.1783, 0.2759, 0.6067], ["I", "2i", 0.1988, 0.7577, 0.6411], ["I", "2i", 0.2458, 0.5002, 0.004], ["I", "2i", 0.3897, 0.973, 0.2416]]}}, "values": {"formation_energy_eV_per_atom": -1.416, "energy_above_hull_meV_per_atom": 38, "cohesive_energy_eV_per_atom": 2.97, "band_gap_eV": 0.0, "states_at_fermi_level_per_eV_per_atom": 0.31, "unenhanced_sommerfeld_coefficient_mJ_per_K2_per_mol_of_atoms": 0.73, "density_g_per_cm3": 4.45, "volume_Å3_per_atom": 42.53, "magnetic_order": "ferromagnetic", "kind_of_order_is_decided_in_this_method": false, "net_moment_μB_per_formula_unit": 0.28, "formation_energy_with_spin_orbit_eV_per_atom": -1.409, "band_gap_with_spin_orbit_eV": 0.0, "states_at_fermi_level_with_spin_orbit_per_eV_per_atom": 0.31, "dimensions_of_bonding": 3, "is_polar": false, "nearest_neighbours_Å": {"Ce–I": 3.02, "I–I": 3.2, "K–I": 3.54, "Cs–I": 3.91}, "neighbours": {"Cs": "12 I at 3.91 to 4.39 Å [distorted CsI₁₂ icosahedron]", "K": "10 I at 3.54 to 4.18 Å", "Ce": "6 I (4 at 3.02 and 2 at 3.05 Å) [CeI₆ octahedron, angles 84 to 96°]", "I1": "1 Ce at 3.05 Å, 2 Cs at 3.91 and 3.93 Å and 2 K at 4.18 Å", "I2": "2 I at 3.20 and 3.24 Å, 2 K at 3.54 and 3.55 Å and 2 Cs at 4.39 Å", "I3": "1 Ce at 3.02 Å, 3 K (1 at 3.60, 1 at 3.76 and 1 at 3.79 Å) and 1 Cs at 4.12 Å"}, "lowest_mixture_of_other_formulas": [{"formula": "K2CeI5", "space_group": "Pnma", "share_of_atoms": 0.667, "formation_energy_eV_per_atom": -1.703, "structure_is_from": "the Materials Project"}, {"formula": "CsI3", "space_group": "Pnma", "share_of_atoms": 0.333, "formation_energy_eV_per_atom": -0.954, "structure_is_from": "the Materials Project"}], "energy_above_that_mixture_meV_per_atom": 38}, "notes_on_the_results": {"notes": ["The crystal's relaxation began in space group P-1 with 12 atoms in the primitive cell, and ended within 0.03 Å of the higher symmetry of space group P2/m.", "The magnetic order is undecided, since the lowest states are too close to rank with confidence."]}, "run_times": {"relaxation_and_ground_state": ["The learned potential PET-MAD, first guess at the structure, which DFT may not use (12 atoms): 16 s on 4 vCPUs (Intel Xeon).", "r²SCAN+rVV10 single point, 17 runs: from 13 s (12 atoms, 60 k-points, spin-polarised, light settings) to 69 s (24 atoms, 32 k-points, spin-polarised, light settings) on 16 vCPUs (Intel Xeon), summing to 9.7 min.", "r²SCAN+rVV10 relaxation, 12 runs: from 19 s (12 atoms, 90 k-points, 2 steps) to 8.6 min (24 atoms, 48 k-points, spin-polarised, 10 steps) on 16 vCPUs (Intel Xeon), summing to 40 min.", "r²SCAN+rVV10 single point with band energies (12 atoms, 210 k-points, bands at 250 k-points, spin-polarised): 2.8 min on 16 vCPUs (Intel Xeon).", "r²SCAN+rVV10 single point with density of states (12 atoms, 48 k-points, 384-point k-mesh for the density of states, spin-polarised): 69 s on 16 vCPUs (Intel Xeon).", "r²SCAN+rVV10+SOC single point with density of states (12 atoms, 48 k-points, 384-point k-mesh for the density of states): 6.1 min on 16 vCPUs (Intel Xeon).", "Together these used 16 vCPU-hours."]}}